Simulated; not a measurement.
{"material": "Hf0.5Zr0.5O2 with Ca on 3.12% of the cation sites and compensating vacancies on 1.56% of the O sites, as a (111) film at -2% biaxial strain", "series": ["Hf0.5Zr0.5O2 with 1 X on cation sites and 1 anion vacancy, in a cell of 32 formula units, as a (111) film at -2% strain: the element X changes", "Hf0.5Zr0.5O2 with 1 Ca on cation sites and 1 anion vacancy, in a cell of 32 formula units, as a (111) film: the strain changes", "Fluorite oxides with 1 Ca on cation sites and 1 anion vacancy, in a cell of 32 formula units, as a (111) film at -2% strain: the host changes", "Hf0.5Zr0.5O2 with n Ca on cation sites and n anion vacancies, in a cell of 32 formula units, as a (111) film at -2% strain: the number n changes"], "method": "Plane-wave PAW DFT in our DFT code, with static nuclei, in a neutral periodic cell of 32 formula units, Zr16Hf15CaO63. Structures were searched with the learned potential PET-MAD, which also proposed the steps, and relaxed on r²SCAN+rVV10's forces at the k-point (¼, ¼, ¼). Values in r²SCAN, PBEsol and LDA are each relaxed again in that functional, on its own lattice, and HSE06's are single points on the r²SCAN+rVV10 structures. Energies, gaps and charges are taken on four k-points that include Γ, after a search for lower electronic states, which also tries spin in the main method, and in the others if the gap is narrow. A gap is between the last filled and the first empty level there, a defect's included. The smooth cutoff is centred at 570 eV, or 510 eV in HSE06. The film is a bulk cell with no surfaces, whose plane is held at this strain from the same composition's stress-free polar phase (positive is tensile). It can stretch and shear out of that plane. The polar phase's long axis is a, its polar and spacer layers alternate along b, and its polar axis is c. Space groups are those of the pure oxides. The starting state was tested for a plateau by relaxing its atoms further, towards 0.001 eV/Å, and then its cell if they moved, and any fall of over 0.5 meV per formula unit was kept. The reversed states and any minimum on a route weren't tested so. The cations are in one fixed quasi-random arrangement. Coordinations are Hoppe's effective ones, with their weighted bond lengths. The dopants' and vacancies' sites aren't searched again in the reversed state, so it can differ in energy. Uniform reversal is a climbing elastic band on which the rows of anions along c are held in step, as is the ions' net shift along a and b. The atoms are otherwise free. A barrier is its top over the starting state. That top wasn't tested for a second unstable direction, so a lower way may lie beside it. The polarisation is half the charge that a reversal moves along c, by Berry phases. Those phases, and the images' and the reversed state's energies, are at (¼, ¼, ¼). The steepest slope is the field along c at which the band's own path would run downhill throughout. Nothing is relaxed in a field, so it only estimates the intrinsic coercive field. Real films switch by nuclei and moving walls, at lower fields. The free path holds no atoms, and its barrier depends on the cell's size. It was searched with PET-MAD, on which its way between the saddles rests. The other methods have only the saddle that is highest in the main one.", "known_errors": ["The checks against measurements give mean differences, for r²SCAN+rVV10 unless another method is named. Our marks were set beforehand. A value's is in brackets, and changes between compositions or stresses have to be within 50% of their size, with 80% going the right way.", "The polarisation by the tetragonal route, against spontaneous ones inferred from Y-doped HfO2 films: 12% off on 3 values (mark 20%). This met our marks.", "That polarisation, against √3 times the remanent one of (111) HfO2 films with Ce, Y or Zr: 2.1 times as large on 5 values (mark 20%); the changes are 46% off; 2 of 2 go the right way. This missed our marks. A remanent value counts only the part of a film that is polar and switches.", "The steepest slope of a uniform reversal's energy against its polarisation, on the route where it's least, against the coercive fields along c of (111) HfO2 films with Ce, Y or Zr: 7.7 times as large on 5 values (mark 50%). This missed our marks. Films switch by nuclei and moving walls.", "Barriers have no measured values. Other dopants weren't checked, nor the effects of vacancies or strain.", "VASP's r²SCAN+rVV10 differs by 4% on 22 barriers (of 74 meV per formula unit on average).", "In undoped crystals, on 24 barriers (of 106 meV per formula unit on average), the differences from the RPA are 5% for r²SCAN+rVV10, 7% for r²SCAN, 5% for PBEsol, 9% for LDA and 12% for HSE06.", "The free path is searched twice, the second time harder, and the lower sound one is kept. ", "Our DFT code warns that the Berry phases' mesh is coarse, but 2×2×4 k-points changed 15 polarisations by 0.3% at most.", "Another quasi-random arrangement of the dopants changed 48 uniform barriers by 11% on average, and 37 meV per formula unit at most."], "starting_state": {"r²SCAN+rVV10": {"a_b_c_A": [5.207, 5.014, 5.053], "angles_deg": [88.4, 88.6, 88.6], "volume_per_cation_site_A3": 32.94, "by_element": {"Ca": {"coordination": 6.0, "bond_A": 2.282, "bader_charge_e": 1.57}, "Hf": {"coordination": 6.7, "bond_A": 2.115, "bader_charge_e": 2.72}, "Zr": {"coordination": 6.7, "bond_A": 2.13, "bader_charge_e": 2.68}, "O": {"coordination": 3.4, "bond_A": 2.124, "bader_charge_e": -1.35}}, "mean_anion_shifts_from_fluorite_A": {"tetragonal_along_a": 0.337, "polar_along_c": 0.283, "antipolar_along_c": 0.278}, "mean_stress_in_the_plane_GPa": -8.0}, "gap_eV": {"r²SCAN+rVV10": 4.02, "HSE06": 5.18}}, "uniform_reversal": {"by the tetragonal structure": {"motion": "The threefold oxygens go back through their fluorite sites, and the same layers end polar.", "barrier_meV_per_formula_unit": {"r²SCAN+rVV10": 48.9, "r²SCAN": 46.4, "PBEsol": 45.8, "LDA": 44.5, "HSE06": 41.4}, "polarisation_uC_per_cm2": {"r²SCAN+rVV10": 52.0, "r²SCAN": 50.3, "PBEsol": 52.5, "LDA": 54.1}, "steepest_slope_as_a_field_there_and_back_MV_per_cm": {"r²SCAN+rVV10": [9.3, 7.8], "r²SCAN": [8.6, 7.1], "PBEsol": [8.9, 7.5], "LDA": [9.1, 7.5]}, "reversed_state's_energy_meV_per_formula_unit": {"r²SCAN+rVV10": 24.8, "r²SCAN": 24.0, "PBEsol": 22.8, "LDA": 23.3}, "r²SCAN+rVV10": {"tetragonal_minimum": "a distorted one, in which only 29% of the Hf and Zr that could have eight bonds keep them", "polarisation_normal_to_the_film_uC_per_cm2": 31.0, "anions'_mean_travel_against_the_cations_A": 0.551, "effective_charge_of_an_anion_over_that_travel_e": -1.97, "images": {"charge_switched_uC_per_cm2": [0.0, 5.5, 11.5, 17.4, 22.4, 31.6, 37.3, 47.5, 64.8, 80.8, 87.7, 95.7, 104.0], "energy_meV_per_formula_unit": [0.0, 5.4, 16.5, 24.9, 27.3, 20.5, 15.0, 21.3, 36.9, 49.0, 45.2, 33.6, 24.8], "largest_force_left_eV_per_A": 0.03}}, "top": {"r²SCAN+rVV10": {"a_b_c_A": [5.223, 5.041, 5.066], "angles_deg": [88.0, 88.2, 88.1], "volume_per_cation_site_A3": 33.29, "by_element": {"Ca": {"coordination": 6.5, "bond_A": 2.283, "bader_charge_e": 1.57}, "Hf": {"coordination": 6.3, "bond_A": 2.11, "bader_charge_e": 2.73}, "Zr": {"coordination": 6.4, "bond_A": 2.126, "bader_charge_e": 2.69}, "O": {"coordination": 3.3, "bond_A": 2.122, "bader_charge_e": -1.36}}, "mean_anion_shifts_from_fluorite_A": {"tetragonal_along_a": 0.297, "polar_along_c": -0.14, "antipolar_along_c": -0.121}, "mean_stress_in_the_plane_GPa": -6.3}, "gap_eV": {"r²SCAN+rVV10": 4.26, "HSE06": 5.4}}}, "with the layers changing roles": {"motion": "The spacer layers turn polar as the polar ones turn into spacers. Halfway is the Pbcn structure, or the tetragonal one where the antipolar shift vanishes.", "barrier_meV_per_formula_unit": {"r²SCAN+rVV10": 46.2, "r²SCAN": 41.3, "PBEsol": 43.8, "LDA": 45.8, "HSE06": 38.4}, "polarisation_uC_per_cm2": {"r²SCAN+rVV10": 52.0, "r²SCAN": 49.6, "PBEsol": 51.9, "LDA": 54.2}, "steepest_slope_as_a_field_there_and_back_MV_per_cm": {"r²SCAN+rVV10": [8.5, 6.1], "r²SCAN": [8.0, 5.2], "PBEsol": [8.1, 5.6], "LDA": [7.9, 5.6]}, "reversed_state's_energy_meV_per_formula_unit": {"r²SCAN+rVV10": 26.6, "r²SCAN": 24.7, "PBEsol": 26.5, "LDA": 29.4}, "antipolar_shift_near_halfway_A": {"r²SCAN+rVV10": 0.04, "r²SCAN": 0.05, "PBEsol": 0.03, "LDA": 0.03}, "r²SCAN+rVV10": {"polarisation_normal_to_the_film_uC_per_cm2": 31.0, "anions'_mean_travel_against_the_cations_A": 0.552, "effective_charge_of_an_anion_over_that_travel_e": -1.97, "images": {"charge_switched_uC_per_cm2": [0.0, 9.6, 19.9, 30.4, 40.3, 47.9, 55.7, 63.0, 71.0, 79.9, 86.8, 94.9, 104.1], "energy_meV_per_formula_unit": [0.0, 9.9, 26.7, 33.0, 29.6, 25.5, 26.2, 32.7, 41.8, 46.3, 42.9, 33.4, 26.6], "largest_force_left_eV_per_A": 0.07}}, "top": {"r²SCAN+rVV10": {"a_b_c_A": [5.228, 5.041, 5.082], "angles_deg": [87.8, 88.0, 88.0], "volume_per_cation_site_A3": 33.42, "by_element": {"Ca": {"coordination": 6.2, "bond_A": 2.291, "bader_charge_e": 1.58}, "Hf": {"coordination": 6.3, "bond_A": 2.104, "bader_charge_e": 2.73}, "Zr": {"coordination": 6.3, "bond_A": 2.127, "bader_charge_e": 2.69}, "O": {"coordination": 3.2, "bond_A": 2.12, "bader_charge_e": -1.36}}, "mean_anion_shifts_from_fluorite_A": {"tetragonal_along_a": 0.304, "polar_along_c": -0.133, "antipolar_along_c": 0.139}, "mean_stress_in_the_plane_GPa": -5.9}, "gap_eV": {"r²SCAN+rVV10": 4.19, "HSE06": 5.32}}}, "across the cation planes": {"motion": "The threefold oxygens go on through a plane of cations, by the Pbcm structure. That moves charge the opposite way to the other two routes.", "barrier_meV_per_formula_unit": {"r²SCAN+rVV10": 135.9, "r²SCAN": 148.3, "PBEsol": 137.1, "LDA": 133.6, "HSE06": 164.0}, "polarisation_uC_per_cm2": {"r²SCAN+rVV10": 64.5, "r²SCAN": 65.7, "PBEsol": 64.5, "LDA": 64.6}, "steepest_slope_as_a_field_there_and_back_MV_per_cm": {"r²SCAN+rVV10": [15.8, 18.1], "r²SCAN": [16.8, 18.9], "PBEsol": [16.7, 19.6], "LDA": [16.7, 20.0]}, "reversed_state's_energy_meV_per_formula_unit": {"r²SCAN+rVV10": 1.6, "r²SCAN": 2.0, "PBEsol": 1.6, "LDA": 1.3}, "r²SCAN+rVV10": {"polarisation_normal_to_the_film_uC_per_cm2": 38.5, "anions'_mean_travel_against_the_cations_A": 0.671, "effective_charge_of_an_anion_over_that_travel_e": -2.01, "images": {"charge_switched_uC_per_cm2": [0.0, 7.0, 16.2, 28.9, 47.2, 69.2, 87.0, 101.2, 113.3, 122.0, 129.0], "energy_meV_per_formula_unit": [0.0, 6.3, 27.3, 67.0, 117.0, 135.9, 116.6, 71.3, 28.7, 7.8, 1.6], "largest_force_left_eV_per_A": 0.04}}, "top": {"r²SCAN+rVV10": {"a_b_c_A": [5.222, 4.967, 4.999], "angles_deg": [89.5, 89.0, 88.9], "volume_per_cation_site_A3": 32.4, "by_element": {"Ca": {"coordination": 5.6, "bond_A": 2.277, "bader_charge_e": 1.57}, "Hf": {"coordination": 6.2, "bond_A": 2.106, "bader_charge_e": 2.71}, "Zr": {"coordination": 6.2, "bond_A": 2.12, "bader_charge_e": 2.67}, "O": {"coordination": 3.1, "bond_A": 2.106, "bader_charge_e": -1.35}}, "mean_anion_shifts_from_fluorite_A": {"tetragonal_along_a": 0.373, "polar_along_c": 0.635, "antipolar_along_c": 0.632}, "mean_stress_in_the_plane_GPa": -5.4}, "gap_eV": {"r²SCAN+rVV10": 3.68, "HSE06": 4.81}}}}, "easiest_uniform_route": {"r²SCAN+rVV10": "with the layers changing roles", "r²SCAN": "with the layers changing roles", "PBEsol": "with the layers changing roles or by the tetragonal structure (within 2 meV)", "LDA": "by the tetragonal structure or with the layers changing roles (within 2 meV)", "HSE06": "with the layers changing roles"}, "lowest_free_path_found": {"search": "PET-MAD relaxed 14 paths, towards 3 reversed states. The one that was kept, by its r²SCAN+rVV10 top, began as the route across the cation planes, taken by single rows of oxygen. It has 6 high summits in PET-MAD, of which r²SCAN+rVV10 refined 1.", "barrier_meV_per_formula_unit": {"r²SCAN+rVV10": 29.9, "r²SCAN": 29.6, "PBEsol": 27.3, "LDA": 30.0, "HSE06": 30.2}, "PET-MAD": {"deepest_well_on_the_way_under_both_polar_states_meV_per_formula_unit": 18}, "r²SCAN+rVV10": {"barrier_eV_per_cell": 0.96, "barrier_over_the_lowest_uniform_one": 0.65, "rows_of_oxygen_at_the_top": {"under a fifth of the way": 5, "on their way": 3, "over four fifths of the way": 0}}, "top": {"r²SCAN+rVV10": {"a_b_c_A": [5.184, 5.036, 5.096], "angles_deg": [87.7, 88.4, 88.6], "volume_per_cation_site_A3": 33.21, "by_element": {"Ca": {"coordination": 6.1, "bond_A": 2.299, "bader_charge_e": 1.58}, "Hf": {"coordination": 6.5, "bond_A": 2.114, "bader_charge_e": 2.72}, "Zr": {"coordination": 6.6, "bond_A": 2.133, "bader_charge_e": 2.68}, "O": {"coordination": 3.4, "bond_A": 2.124, "bader_charge_e": -1.35}}, "mean_anion_shifts_from_fluorite_A": {"tetragonal_along_a": 0.328, "polar_along_c": 0.402, "antipolar_along_c": 0.402}, "mean_stress_in_the_plane_GPa": -5.4}, "gap_eV": {"r²SCAN+rVV10": 4.12, "HSE06": 5.27}}}, "changes": {"from": "Hf0.5Zr0.5O2 with Ca on 3.12% of the cation sites and compensating vacancies on 1.56% of the O sites, as a (111) film at 0% biaxial strain", "the barrier to uniform reversal by the tetragonal structure, in meV per formula unit": {"r²SCAN+rVV10": -0.6, "r²SCAN": -2.6, "PBEsol": -1.4, "LDA": 0.5, "HSE06": -6.1, "methods_agree_on_the_sign": "too close to tell"}, "the barrier to uniform reversal with the layers changing roles, in meV per formula unit": {"r²SCAN+rVV10": -8.7, "r²SCAN": -12.7, "PBEsol": -9.3, "LDA": -5.2, "HSE06": -14.5, "methods_agree_on_the_sign": "yes"}, "the barrier to uniform reversal across the cation planes, in meV per formula unit": {"r²SCAN+rVV10": -15.7, "r²SCAN": -14.1, "PBEsol": -15.6, "LDA": -19.5, "HSE06": -14.7, "methods_agree_on_the_sign": "yes"}, "the barrier on the lowest free path found, in meV per formula unit": {"r²SCAN+rVV10": -14.4, "r²SCAN": -15.0, "PBEsol": -15.0, "LDA": -7.5, "HSE06": -12.8, "methods_agree_on_the_sign": "yes", "note": "The two paths lead to different reversed states, by different routes, which the methods can rank differently."}, "the polarisation that reverses by the tetragonal structure, in μC/cm²": {"r²SCAN+rVV10": 3.2, "r²SCAN": 3.0, "PBEsol": 2.9, "LDA": 2.8, "methods_agree_on_the_sign": "yes"}, "the polarisation that reverses across the cation planes, in μC/cm²": {"r²SCAN+rVV10": -1.5, "r²SCAN": -1.4, "PBEsol": -1.2, "LDA": -1.2, "methods_agree_on_the_sign": "yes"}}, "r²SCAN+rVV10_structure_at_the_top_with_the_layers_changing_roles": {"cell_A": [[10.453, 0.19, 0.198], [0.158, 10.078, 0.198], [0.158, 0.19, 10.162]], "fractional_positions": {"Ca": "0.0058 0.9967 0.0232", "Hf": "0.0112 0.9974 0.5323; 0.9891 0.2576 0.7807; 0.0104 0.4871 0.5231; 0.9851 0.7601 0.2757; 0.2608 0.2579 0.5302; 0.2611 0.7623 0.5312; 0.4828 0.2512 0.2736; 0.4876 0.2549 0.7713; 0.5090 0.4935 0.0297; 0.5063 0.4906 0.5243; 0.4835 0.7550 0.2762; 0.7412 0.0199 0.7662; 0.7582 0.2573 0.0340; 0.7634 0.2675 0.5330; 0.7522 0.7475 0.0380", "Zr": "0.9849 0.2466 0.2696; 0.0082 0.4940 0.0345; 0.0104 0.7312 0.7536; 0.2351 0.9967 0.2778; 0.2422 0.0006 0.7792; 0.2612 0.2542 0.0335; 0.2404 0.5036 0.2777; 0.2460 0.4963 0.7855; 0.2604 0.7609 0.0322; 0.5131 0.9950 0.0230; 0.5055 0.9968 0.5231; 0.4908 0.7454 0.7639; 0.7456 0.0065 0.2750; 0.7436 0.5027 0.2840; 0.7457 0.5113 0.7834; 0.7607 0.7677 0.5344", "O": "0.1580 0.1185 0.1336; 0.0777 0.1075 0.3768; 0.1688 0.1019 0.6116; 0.0939 0.1131 0.8583; 0.1070 0.3684 0.1570; 0.1476 0.3705 0.4054; 0.1103 0.3633 0.6521; 0.1464 0.3616 0.9029; 0.1656 0.6053 0.1190; 0.0770 0.6095 0.3738; 0.1551 0.6175 0.6349; 0.0885 0.6003 0.8786; 0.1171 0.8575 0.1610; 0.1405 0.8663 0.4067; 0.1158 0.8683 0.6496; 0.1436 0.8572 0.8939; 0.4160 0.1425 0.1242; 0.3284 0.1459 0.3731; 0.4130 0.1445 0.6263; 0.3389 0.1420 0.8771; 0.3566 0.3862 0.1513; 0.3966 0.3855 0.4028; 0.3570 0.3861 0.6503; 0.4002 0.3867 0.9008; 0.4134 0.6408 0.1311; 0.3257 0.6476 0.3768; 0.4087 0.6384 0.6236; 0.3384 0.6410 0.8757; 0.3585 0.8901 0.1487; 0.3916 0.8864 0.4015; 0.3612 0.8841 0.6483; 0.4080 0.8817 0.8972; 0.6601 0.1043 0.1209; 0.5807 0.1079 0.3702; 0.6558 0.1242 0.6205; 0.5891 0.1201 0.8742; 0.6053 0.3582 0.1513; 0.6449 0.3690 0.4058; 0.6099 0.3766 0.6564; 0.6502 0.3794 0.9046; 0.6617 0.5967 0.1246; 0.5775 0.6079 0.3736; 0.6554 0.6248 0.6340; 0.5941 0.6267 0.8887; 0.6029 0.8546 0.1459; 0.6436 0.8674 0.3999; 0.6127 0.8798 0.6556; 0.6852 0.8898 0.9086; 0.8963 0.1427 0.1388; 0.8252 0.1491 0.3809; 0.9114 0.1461 0.6291; 0.8397 0.1408 0.8784; 0.8533 0.3870 0.1515; 0.8965 0.3876 0.4026; 0.8585 0.3927 0.6536; 0.8961 0.3906 0.9037; 0.9112 0.6394 0.1329; 0.8234 0.6523 0.3768; 0.9110 0.6394 0.6178; 0.8450 0.6657 0.8733; 0.8509 0.8770 0.1466; 0.8948 0.8924 0.4051; 0.8682 0.8876 0.6690"}}, "run_times": ["tighter r²SCAN+rVV10 relaxations of the phases in our DFT code, 5 runs (95 atoms): 65 to 220 s each on 8 vCPUs (AMD EPYC, Intel Xeon).", "one route's r²SCAN+rVV10 relaxations and elastic bands in our DFT code, with starts and steps from PET-MAD, 4 runs (95 atoms): 772 to 1,468 s each on 8 vCPUs (AMD EPYC, Intel Xeon).", "a search for paths with PET-MAD, and its r²SCAN+rVV10 saddles in our DFT code, 2 runs (95 atoms): 855 to 1,632 s each on 16 vCPUs (AMD EPYC, Intel Xeon).", "r²SCAN+rVV10 single points in our DFT code, with a search for lower electronic states and Bader charges (95 atoms): 3,048 s on 8 vCPUs (Intel Xeon).", "the phases, bands and saddle relaxed again in r²SCAN, in our DFT code, with steps from PET-MAD (95 atoms): 1,900 s on 8 vCPUs (AMD EPYC).", "tighter r²SCAN relaxations of the phases in our DFT code (95 atoms): 877 s on 8 vCPUs (Intel Xeon).", "r²SCAN single points in our DFT code, with a search for lower electronic states (95 atoms): 1,369 s on 8 vCPUs (Intel Xeon).", "the phases, bands and saddle relaxed again in PBEsol, in our DFT code, with steps from PET-MAD (95 atoms): 1,861 s on 8 vCPUs (Intel Xeon).", "tighter PBEsol relaxations of the phases in our DFT code (95 atoms): 140 s on 8 vCPUs (AMD EPYC).", "PBEsol single points in our DFT code, with a search for lower electronic states (95 atoms): 198 s on 8 vCPUs (AMD EPYC).", "the phases, bands and saddle relaxed again in LDA, in our DFT code, with steps from PET-MAD (95 atoms): 2,104 s on 8 vCPUs (Intel Xeon).", "tighter LDA relaxations of the phases in our DFT code (95 atoms): 213 s on 8 vCPUs (AMD EPYC).", "LDA single points in our DFT code, with a search for lower electronic states (95 atoms): 172 s on 8 vCPUs (AMD EPYC).", "HSE06 single points in our DFT code, with a search for lower electronic states (95 atoms): 3,481 s on 16 vCPUs (Intel Xeon).", "r²SCAN+rVV10 single points in our DFT code, with a search for lower electronic states and Berry phases (95 atoms): 1,836 s on 8 vCPUs (AMD EPYC).", "r²SCAN single points in our DFT code, with a search for lower electronic states and Berry phases (95 atoms): 1,605 s on 8 vCPUs (AMD EPYC).", "PBEsol single points in our DFT code, with a search for lower electronic states and Berry phases (95 atoms): 823 s on 8 vCPUs (Intel Xeon).", "LDA single points in our DFT code, with a search for lower electronic states and Berry phases (95 atoms): 918 s on 8 vCPUs (Intel Xeon)."]}